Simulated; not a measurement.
{"formula": "NiGe", "space_group": "C2/m", "property": "electric field gradients and quadrupole couplings", "method": {"name": "r²SCAN", "program": "our DFT code", "known_error": "In our tests on 74 crystals, 83 quadrupole couplings of various elements lay typically 10% from the measured ones, and within 25% four times in five, though small ones can be far off."}, "notes": ["The gradients are for atoms at rest. Vzz is the tensor's principal value of largest size. A coupling is the size of eQVzz/h, for the isotope's tabulated quadrupole moment Q (Stone, IAEA, INDC(NDS)-0833, 2021). A site's number counts its element's sites in the structure's order."], "caution": "Some of these results are doubtful; see the notes after them.", "values": {"sites": {"Ni1": {"Vzz_1e21_V_per_m2": 3.31, "asymmetry": 0.87, "isotope": "61Ni", "quadrupole_coupling_size_MHz": 13.0, "highest_NQR_line_MHz": 7.26}, "Ni2": {"Vzz_1e21_V_per_m2": 2.83, "asymmetry": 0.69, "isotope": "61Ni", "quadrupole_coupling_size_MHz": 11.1, "highest_NQR_line_MHz": 5.97}, "Ni3": {"Vzz_1e21_V_per_m2": -2.25, "asymmetry": 0.15, "isotope": "61Ni", "quadrupole_coupling_size_MHz": 8.8, "highest_NQR_line_MHz": 4.42}, "Ge1": {"Vzz_1e21_V_per_m2": -6.0, "asymmetry": 0.96, "Vzz_axis": "at 84° to its shortest bond (to Ni)", "isotope": "73Ge", "quadrupole_coupling_size_MHz": 28.5, "highest_NQR_line_MHz": 4.37}, "Ge2": {"Vzz_1e21_V_per_m2": -14.5, "asymmetry": 0.24, "Vzz_axis": "along b", "isotope": "73Ge", "quadrupole_coupling_size_MHz": 68.7, "highest_NQR_line_MHz": 11.4}}}, "structure": {"cell": {"a": 11.691, "b": 3.776, "c": 4.902, "beta": 101.3}, "sites": [["Ni", "2a", 0, 0, 0], ["Ni", "2c", 0, 0, 0.5], ["Ni", "4i", 0.2048, 0, 0.3291], ["Ge", "4i", 0.1859, 0, 0.825], ["Ge", "4i", 0.4293, 0, 0.71]], "relaxed_in": "r²SCAN", "starting_structure": "a calculated one from the Alexandria database"}, "ground_state": {"method": "r²SCAN", "program": "our DFT code", "energy_above_hull_meV_per_atom": 42, "magnetic_order": "none"}, "notes_on_the_results": {"notes": ["By Löwdin's projections, Ge1's p orbital along the axis of Vzz holds 1.06 electrons, and the two across it 0.91 each on average; Ge2's p orbital along the axis of Vzz holds 1.14 electrons, and the two across it 0.89 each on average. These counts move charge from anions to cations, so they compare only between sites with like neighbours, and to about 0.03 electron. In our tests such counts followed large changes of a gradient, but not always those of about 10%.", "The gradient at Ni1, Ni2 and Ni3 is less sure than the known error says. In our repeats of gradients over 0.3 × 10²¹ V/m² that passed our other checks, our DFT code's and VASP's sizes differed by over a quarter at 17 of 48 sites of Ni and 12 of 44 of Ir, against 4% of all others.", "At Ni1, Ni2 and Ni3, a coarser mesh of k-points may change the gradient by up to a quarter, or by 0.04 × 10²¹ V/m² where it is small.", "Where the asymmetry is near 1, Vzz's sign and axis say little.", "The remaining notes are on the crystal's structure and ground state.", "The crystal lies 42 meV per atom above another structure of this formula, a measured one (COD 9008935) in space group Pnma."]}, "run_times": {"this_property": ["Our DFT code, r²SCAN single point with electric field gradients, 2 runs (8 atoms): 27 s (2,058 k-points) and 45 s (3,888 k-points) on 16 vCPUs.", "Our DFT code, r²SCAN single point (8 atoms, 972 k-points): 24 s on 16 vCPUs (AMD EPYC).", "Together these used 26 vCPU-minutes."]}}